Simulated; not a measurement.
{"series": "Ions by the loss of OEt from SiMe₃₋ₙ(OEt)ₙ, in the gas", "what_changes": "the number of Me ligands that OEt replaces, n", "about": "These values are gathered from the members' own records, and the series may have further members that aren't given here. A pair of members is compared in the methods that have both. The methods disagree on it if two put it in opposite orders, each by more than any stated margin, and it's otherwise too close to tell if one is within that margin. Signs are counted likewise. A percentage is null where the mean size is within the margin. Agreement between methods doesn't show that they're right.", "quantities": [{"quantity": "the threshold at 0 K of dissociative attachment, with the electron on what is lost, in eV", "methods_and_checks": ["A threshold is the least energy that an electron has to bring for the parts at rest, with no barrier or resonance calculated, and a negative one means that the step gives out energy. Single points in PySCF, in a triple-zeta basis with diffuse functions (quadruple zeta for CCSD(T)), on ωB97X-D3(BJ) structures, with a shared spin–orbit shift and, unless the value is vertical, zero-point energy. A member may never have been made. Each ion has the lowest form that any start reached. Other isomers weren't searched for, and may lie lower. Thresholds of attachment aren't checked against measurements."], "members": [{"member": "e⁻ + SiMe2(OEt) → SiMe2 + OEt⁻", "ωB97M-V": 2.02, "PBE0-D3(BJ)": 2.26, "r²SCAN-D4": 2.33, "B2GP-PLYP-D3(BJ)": 2.22, "CCSD(T)": 2.12}, {"member": "e⁻ + SiMe(OEt)2 → SiMe(OEt) + OEt⁻", "ωB97M-V": 1.58, "PBE0-D3(BJ)": 1.82, "r²SCAN-D4": 1.88, "B2GP-PLYP-D3(BJ)": 1.77, "CCSD(T)": 1.69}, {"member": "e⁻ + Si(OEt)3 → Si(OEt)2 + OEt⁻", "ωB97M-V": 1.05, "PBE0-D3(BJ)": 1.3, "r²SCAN-D4": 1.38, "B2GP-PLYP-D3(BJ)": 1.25}], "agreement": {"margin": 0.05, "all methods": {"on_each_member's_sign": {"agree": 3, "disagree": 0}, "on_each_pair's_order": {"agree": 3, "disagree": 0}}, "PBE0-D3(BJ) against ωB97M-V": {"on_each_member's_sign": {"agree": 3, "disagree": 0}, "on_each_pair's_order": {"agree": 3, "disagree": 0}, "mean_difference": 0.243, "mean_absolute_difference_as_percent_of_the_mean_size": 15.7, "mean_absolute_difference_in_changes_between_members_as_percent_of_their_mean_size": 1.0}, "r²SCAN-D4 against ωB97M-V": {"on_each_member's_sign": {"agree": 3, "disagree": 0}, "on_each_pair's_order": {"agree": 3, "disagree": 0}, "mean_difference": 0.313, "mean_absolute_difference_as_percent_of_the_mean_size": 20.2, "mean_absolute_difference_in_changes_between_members_as_percent_of_their_mean_size": 3.1}, "B2GP-PLYP-D3(BJ) against ωB97M-V": {"on_each_member's_sign": {"agree": 3, "disagree": 0}, "on_each_pair's_order": {"agree": 3, "disagree": 0}, "mean_difference": 0.197, "mean_absolute_difference_as_percent_of_the_mean_size": 12.7, "mean_absolute_difference_in_changes_between_members_as_percent_of_their_mean_size": 1.0}, "CCSD(T) against ωB97M-V": {"on_each_member's_sign": {"agree": 2, "disagree": 0}, "on_each_pair's_order": {"agree": 1, "disagree": 0}, "mean_difference": 0.105, "mean_absolute_difference_as_percent_of_the_mean_size": 5.8, "mean_absolute_difference_in_changes_between_members_as_percent_of_their_mean_size": 2.3}}}, {"quantity": "the threshold at 0 K of dissociative ionisation, in eV", "methods_and_checks": ["A threshold is the least energy that an electron has to bring for the parts at rest, with no barrier or resonance calculated, and a negative one means that the step gives out energy. Single points in PySCF, in a triple-zeta basis with diffuse functions (quadruple zeta for CCSD(T)), on ωB97X-D3(BJ) structures, with a shared spin–orbit shift and, unless the value is vertical, zero-point energy. A member may never have been made. Each ion has the lowest form that any start reached. Other isomers weren't searched for, and may lie lower. The check that follows covers only the members that are marked as within it. On 16 measured thresholds of dissociative ionisation (of halomethanes, three hydrides and three carbonyls), ωB97M-V is off by a mean of 0.25 eV (2.1%), which passes the limit of 3% that was set beforehand, as do its trends."], "members": [{"member": "e⁻ + SiMe2(OEt) → SiMe2⁺ + OEt + 2 e⁻", "note": "OEt keeps 1 imaginary mode, of up to 64i cm⁻¹, which pushing the atoms that way didn't remove.", "ωB97M-V": 11.31, "PBE0-D3(BJ)": 11.29, "r²SCAN-D4": 11.31, "B2GP-PLYP-D3(BJ)": 11.46, "CCSD(T)": 11.62}, {"member": "e⁻ + SiMe(OEt)2 → SiMe(OEt)⁺ + OEt + 2 e⁻", "note": "OEt keeps 1 imaginary mode, of up to 64i cm⁻¹, which pushing the atoms that way didn't remove.", "ωB97M-V": 10.95, "PBE0-D3(BJ)": 10.93, "r²SCAN-D4": 10.92, "B2GP-PLYP-D3(BJ)": 11.08, "CCSD(T)": 11.24}, {"member": "e⁻ + Si(OEt)3 → Si(OEt)2⁺ + OEt + 2 e⁻", "note": "OEt keeps 1 imaginary mode, of up to 64i cm⁻¹, which pushing the atoms that way didn't remove.", "ωB97M-V": 10.97, "PBE0-D3(BJ)": 10.91, "r²SCAN-D4": 10.88, "B2GP-PLYP-D3(BJ)": 11.07}], "agreement": {"margin": 0.05, "all methods": {"on_each_member's_sign": {"agree": 3, "disagree": 0}, "on_each_pair's_order": {"agree": 2, "disagree": 0, "too_close_to_tell": 1}}, "PBE0-D3(BJ) against ωB97M-V": {"on_each_member's_sign": {"agree": 3, "disagree": 0}, "on_each_pair's_order": {"agree": 2, "disagree": 0, "too_close_to_tell": 1}, "mean_difference": -0.0333, "mean_absolute_difference_as_percent_of_the_mean_size": 0.3, "mean_absolute_difference_in_changes_between_members_as_percent_of_their_mean_size": 11.1}, "r²SCAN-D4 against ωB97M-V": {"on_each_member's_sign": {"agree": 3, "disagree": 0}, "on_each_pair's_order": {"agree": 2, "disagree": 0, "too_close_to_tell": 1}, "mean_difference": -0.04, "mean_absolute_difference_as_percent_of_the_mean_size": 0.4, "mean_absolute_difference_in_changes_between_members_as_percent_of_their_mean_size": 25.0}, "B2GP-PLYP-D3(BJ) against ωB97M-V": {"on_each_member's_sign": {"agree": 3, "disagree": 0}, "on_each_pair's_order": {"agree": 2, "disagree": 0, "too_close_to_tell": 1}, "mean_difference": 0.127, "mean_absolute_difference_as_percent_of_the_mean_size": 1.1, "mean_absolute_difference_in_changes_between_members_as_percent_of_their_mean_size": 13.9}, "CCSD(T) against ωB97M-V": {"on_each_member's_sign": {"agree": 2, "disagree": 0}, "on_each_pair's_order": {"agree": 1, "disagree": 0}, "mean_difference": 0.3, "mean_absolute_difference_as_percent_of_the_mean_size": 2.7, "mean_absolute_difference_in_changes_between_members_as_percent_of_their_mean_size": 5.6}}}, {"quantity": "the threshold at 0 K of dissociative attachment, with the electron on what remains, in eV", "methods_and_checks": ["A threshold is the least energy that an electron has to bring for the parts at rest, with no barrier or resonance calculated, and a negative one means that the step gives out energy. Single points in PySCF, in a triple-zeta basis with diffuse functions (quadruple zeta for CCSD(T)), on ωB97X-D3(BJ) structures, with a shared spin–orbit shift and, unless the value is vertical, zero-point energy. A member may never have been made. Each ion has the lowest form that any start reached. Other isomers weren't searched for, and may lie lower. Thresholds of attachment aren't checked against measurements."], "members": [{"member": "e⁻ + SiMe2(OEt) → SiMe2⁻ + OEt", "note": "OEt keeps 1 imaginary mode, of up to 64i cm⁻¹, which pushing the atoms that way didn't remove.", "ωB97M-V": 3.25, "PBE0-D3(BJ)": 3.17, "r²SCAN-D4": 3.17, "B2GP-PLYP-D3(BJ)": 3.41, "CCSD(T)": 3.33}, {"member": "e⁻ + SiMe(OEt)2 → SiMe(OEt)⁻ + OEt", "note": "OEt keeps 1 imaginary mode, of up to 64i cm⁻¹, which pushing the atoms that way didn't remove.", "ωB97M-V": 3.13, "PBE0-D3(BJ)": 3.06, "r²SCAN-D4": 3.08, "B2GP-PLYP-D3(BJ)": 3.33, "CCSD(T)": 3.26}, {"member": "e⁻ + Si(OEt)3 → Si(OEt)2⁻ + OEt", "note": "OEt keeps 1 imaginary mode, of up to 64i cm⁻¹, which pushing the atoms that way didn't remove.", "ωB97M-V": 2.91, "PBE0-D3(BJ)": 2.84, "r²SCAN-D4": 2.89, "B2GP-PLYP-D3(BJ)": 3.13}], "agreement": {"margin": 0.05, "all methods": {"on_each_member's_sign": {"agree": 3, "disagree": 0}, "on_each_pair's_order": {"agree": 3, "disagree": 0}}, "PBE0-D3(BJ) against ωB97M-V": {"on_each_member's_sign": {"agree": 3, "disagree": 0}, "on_each_pair's_order": {"agree": 3, "disagree": 0}, "mean_difference": -0.0733, "mean_absolute_difference_as_percent_of_the_mean_size": 2.4, "mean_absolute_difference_in_changes_between_members_as_percent_of_their_mean_size": 2.9}, "r²SCAN-D4 against ωB97M-V": {"on_each_member's_sign": {"agree": 3, "disagree": 0}, "on_each_pair's_order": {"agree": 3, "disagree": 0}, "mean_difference": -0.05, "mean_absolute_difference_as_percent_of_the_mean_size": 1.6, "mean_absolute_difference_in_changes_between_members_as_percent_of_their_mean_size": 17.6}, "B2GP-PLYP-D3(BJ) against ωB97M-V": {"on_each_member's_sign": {"agree": 3, "disagree": 0}, "on_each_pair's_order": {"agree": 3, "disagree": 0}, "mean_difference": 0.193, "mean_absolute_difference_as_percent_of_the_mean_size": 6.2, "mean_absolute_difference_in_changes_between_members_as_percent_of_their_mean_size": 17.6}, "CCSD(T) against ωB97M-V": {"on_each_member's_sign": {"agree": 2, "disagree": 0}, "on_each_pair's_order": {"agree": 1, "disagree": 0}, "mean_difference": 0.105, "mean_absolute_difference_as_percent_of_the_mean_size": 3.3, "mean_absolute_difference_in_changes_between_members_as_percent_of_their_mean_size": 41.7}}}]}